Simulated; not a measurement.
{"material": "amorphous La₆₁Ti₃₉ oxide", "nominal_atomic_percent": {"La": 22.63, "O": 62.89, "Ti": 14.47}, "how_its_cells_were_made": "The learned potential PET-MAD-S 1.6 cooled 6 melts of about 97 atoms (starting temperature 3500 to 4200 K) at 77 to 93 K/ps, with its pressure corrected to DFT's, to 45% of their starting temperature, and then to 300 K in a few ps. VASP, in r²SCAN+rVV10 without spin, then relaxed each glass's atoms and volume at 0 K. Springs kept the hot anions from pairing. So fast a quench leaves more disorder than a real glass has, and the composition may really crystallise or unmix.", "cell": "Number 5 of 6. One cell's values scatter about the glass's.", "atoms_in_the_cell": {"La": 22, "O": 61, "Ti": 14}, "structure": {"method": "A learned potential's quench, last relaxed in r²SCAN+rVV10 by our DFT code.", "cubic_cell_side_angstrom": 11.156, "positions_angstrom": {"La": [[9.21, 11.05, 7.29], [2.51, 6.82, 5.11], [8.34, 3.6, 6.28], [0.53, 4.85, 7.5], [6.45, 9.38, 9.91], [9.59, 7.29, 5.26], [10.33, 9.71, 0.13], [1.2, 0.96, 1.78], [6.5, 4.68, 10.12], [3.02, 4.1, 10.93], [3.47, 10.79, 7.24], [4.22, 7.03, 8.3], [3.66, 3.5, 7.24], [8.2, 7.0, 1.48], [0.37, 5.01, 2.82], [6.32, 8.98, 5.67], [9.01, 7.09, 8.75], [4.28, 7.3, 1.93], [8.37, 1.62, 11.09], [5.99, 1.6, 4.19], [0.67, 1.84, 5.15], [0.6, 1.47, 8.92]], "O": [[11.11, 7.42, 1.07], [7.33, 0.23, 8.99], [4.6, 10.76, 5.2], [0.16, 7.33, 6.97], [0.33, 8.26, 9.61], [6.53, 6.91, 9.17], [4.47, 4.67, 9.14], [3.17, 1.72, 0.49], [10.97, 5.76, 9.5], [2.49, 8.69, 0.81], [8.57, 8.88, 6.86], [0.34, 7.38, 3.92], [1.73, 4.31, 5.0], [4.38, 10.65, 10.66], [7.25, 10.73, 3.88], [7.22, 1.35, 6.44], [9.2, 5.65, 3.11], [10.01, 0.25, 4.51], [4.92, 5.2, 0.83], [8.56, 8.5, 10.48], [8.75, 5.56, 10.73], [7.33, 4.11, 1.36], [9.92, 3.37, 4.27], [2.02, 1.55, 6.97], [10.12, 3.02, 9.9], [9.89, 0.54, 1.47], [8.47, 9.35, 2.28], [8.11, 1.81, 2.84], [0.46, 9.84, 2.24], [4.25, 5.18, 3.96], [1.33, 11.04, 10.73], [2.21, 6.39, 2.43], [6.27, 6.23, 2.9], [2.64, 6.51, 10.29], [5.33, 9.32, 7.75], [1.83, 3.48, 8.99], [0.82, 4.93, 0.42], [9.43, 5.47, 6.89], [5.93, 4.52, 6.35], [10.36, 2.21, 6.98], [9.89, 3.6, 1.41], [4.72, 2.99, 2.57], [7.42, 3.08, 8.59], [6.22, 8.42, 0.97], [4.83, 7.08, 5.8], [6.81, 11.07, 0.76], [2.73, 9.12, 9.01], [4.72, 1.52, 8.03], [2.76, 8.73, 3.51], [5.85, 2.23, 10.87], [5.33, 8.98, 3.34], [2.65, 5.73, 7.21], [9.82, 0.25, 9.66], [4.83, 0.14, 2.38], [2.29, 0.29, 3.73], [2.49, 8.65, 6.61], [7.05, 3.94, 4.02], [3.86, 2.48, 5.02], [0.4, 10.34, 7.5], [7.36, 6.83, 5.23], [1.8, 3.02, 2.73]], "Ti": [[8.67, 3.7, 2.95], [0.94, 6.78, 10.68], [10.26, 4.46, 10.89], [3.73, 10.33, 3.65], [2.71, 9.86, 10.64], [5.9, 5.74, 5.03], [8.96, 0.11, 3.1], [6.58, 9.85, 2.17], [4.84, 1.03, 0.59], [5.85, 4.5, 2.31], [1.06, 8.7, 7.81], [1.16, 8.22, 2.46], [6.51, 1.58, 8.14], [3.26, 3.58, 3.79]]}}, "density": {"method": "The volume that VASP's r²SCAN+rVV10 gave after the learned potential's quench.", "known_error": "It was 4% from the measured density (root mean square) in 45 oxide glasses and dense films.", "g_per_cm3": 5.62}, "thermal_conductivity": {"method": "Calculated by the harmonic theory of Allen and Feldman, in r²SCAN+rVV10 without spin, by our plane-wave PAW DFT code. That relaxed the cell's atoms again at its volume, to 0.003 eV/Å, and found its force constants by perturbation theory, at 500 eV and Γ. They were interpolated to 4×4×4 wavevectors, with the long-ranged forces of the Born charges. A mode's diffusivity sums its couplings to the others by the heat flux, and we gave that sum's delta function a Gaussian's standard deviation of 0.99 meV, which is four spacings of the lower half of the modes. The modes have Bose–Einstein statistics, and the structure is frozen at every temperature. Anharmonicity, the long free paths of sound waves, any electrons' heat and a film's interfaces are left out.", "known_error": "It usually reads low, and it failed its check on films. For about 55 bulk oxide glasses at room temperature, it gave a median 0.8 of the measured value, and 0.65 to 1.1 for eight in ten. About a quarter of those were measured as diffusivities, which we multiplied by our own heat capacities. For 19 oxide and nitride films the median was 0.8 too, but that range was 0.5 to 1.6, and it predicted the changes between one laboratory's films no better than assuming none. In–Zn and In–Ga–Zn oxides read 0.45 to 0.75, and no oxide of Hf or Zr could be checked. Other temperatures are nearly unchecked, and the cold values can be much lower still, as Si₃N₄'s was at 100 K.", "at_300_k_w_per_m_k": 0.823, "along_x_y_and_z_at_300_k_w_per_m_k": [0.879, 0.856, 0.733], "by_temperature_w_per_m_k": {"100 K": 0.422, "150 K": 0.58, "200 K": 0.691, "250 K": 0.768, "300 K": 0.823, "400 K": 0.889, "500 K": 0.925, "600 K": 0.947}}, "dielectric_response": {"method": "Perturbation theory in r²SCAN+rVV10 by our DFT code, on a shifted 2×2×2 mesh, with the ions' part from the harmonic modes at Γ. One soft mode can dominate that part in a cell.", "known_error": "These weren't themselves checked against measurements. In 356 oxide cells both constants were a median 2% above those of a method in VASP, whose static constant erred by about 25% against measured oxides. That one was 1.6 to 1.8 times too high for five of nine films with much La or Zr, and only 0.4 to 0.6 of the four highest measured constants, those of Nb₂O₅, SrTa₂O₆, LaLuO₃ and a bismuth borate.", "electronic_dielectric_constant": 4.57, "static_dielectric_constant": 26.4, "mean_born_charges_e": {"La": 4.29, "O": -2.55, "Ti": 4.39}}, "run_times": ["r²SCAN+rVV10 relaxation, perturbation theory with a field and Allen–Feldman sums in our DFT code (97 atoms): 651 s on 16 vCPUs (AMD EPYC)."]}